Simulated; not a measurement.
{"formula": "Tl2V3Br8", "space_group": "C2/m", "property": "orbital make-up of the electronic states", "method": {"name": "r²SCAN+U+rVV10 (U = 1 eV on V), with Löwdin's projections of the states", "program": "our DFT code", "known_error": "In our tests on eleven compounds of Cr to Ni, VASP's U, which acts on other orbitals than our DFT code's, gave the d states 1 to 9 points more of the valence edge, in one made the lowest empty state another band's, and moved the d states' centre up by up to 0.4 eV and the anion's p down by up to 0.6 in the five where those were compared, while another choice of orbitals often changes a share by 10 to 60% of itself."}, "notes": ["Our DFT code projects the states on free atoms' orbitals, made orthogonal by Löwdin's method, and our own script averages over energy, so counts and shares are approximate.", "A shell's centre is the mean energy of the middle 80% of its filled states, over all its element's atoms, and its marks are the means around their 10% and 90% points. Its count includes its share of the bonds, so a formally empty shell has one too.", "Energies are from the valence-band top, and states are counted down to −17 eV. A shell may have gaps between its marks, so its centre is a mean and needn't be a level. Weight in a distant band can pull a mark far out, and the centre too.", "The U lowers the filled states of the shell that it acts on and raises the empty ones, so these figures depend on its size.", "The shares of the highest filled and the lowest empty state are means over any states that are degenerate with them. Those within 0.3 eV can differ, since a flatter band nearby can outweigh that state.", "The rest of the states lies in shells that aren't named, such as most elements' outer s, or in no orbital, as between the atoms. Most metals' empty p shells aren't projected on, so their neighbours' counts and shares take in part of that weight.", "These states are calculated without spin–orbit coupling, which would split Br 4p and Tl 6p.", "The remaining notes are on the crystal's structure and ground state.", "In our tests on five chlorides and bromides, the gap in r²SCAN with a U was up to 1.5 eV too narrow.", "With spin–orbit coupling a gap in r²SCAN+U+rVV10 is usually too narrow, so it needn't be nearer the real one than the gap without.", "r²SCAN+U+rVV10 can choose the wrong magnetic order, or give one to a crystal that really has none."], "caution": "The crystal's structure or ground state is in some doubt; see the notes after the results.", "structure": {"cell": {"a": 15.881, "b": 7.701, "c": 6.784, "beta": 106.47}, "sites": [["Tl", "4i", 0.2604, 0, 0.8337], ["V", "2a", 0, 0, 0], ["V", "4h", 0, 0.2538, 0.5], ["Br", "4i", 0.0971, 0, 0.3935], ["Br", "4i", 0.3954, 0, 0.5613], ["Br", "8j", 0.0946, 0.2412, 0.8898]], "relaxed_in": "r²SCAN+U+rVV10 (U = 1 eV on V)", "starting_structure": "a calculated one from the Alexandria database"}, "values": {"filled_shells": {"Tl 6s": {"electrons_per_atom": 2.0, "centre_eV": -4.58, "lower_mark_eV": -5.8, "upper_mark_eV": -1.6}, "Tl 6p": {"electrons_per_atom": 0.8, "centre_eV": null, "lower_mark_eV": null, "upper_mark_eV": -1.9}, "V 3d": {"electrons_per_atom": 3.7, "centre_eV": -0.97, "lower_mark_eV": -3.7, "upper_mark_eV": -0.2}, "Br 4p": {"electrons_per_atom": 5.5, "centre_eV": -3.14, "lower_mark_eV": -4.7, "upper_mark_eV": -1.8}}, "shares_within_0.3_eV_of_the_valence_band_top_percent": {"V 3d": 80, "Br 4p": 18, "Tl 6s": 1, "Tl 6p": 1, "the rest": 1}, "shares_within_0.3_eV_of_the_conduction_band_bottom_percent": {"V 3d": 46, "Tl 6p": 40, "Br 4p": 6, "the rest": 8}, "shares_of_the_highest_filled_state_percent": {"V 3d": 74, "Br 4p": 22, "Tl 6s": 2, "Tl 6p": 1, "the rest": 1}, "shares_of_the_lowest_empty_state_percent": {"Tl 6p": 44, "V 3d": 43, "Br 4p": 5, "the rest": 8}, "other_spins_edge_below_the_valence_band_top_eV": 0.18, "other_spins_edge_above_the_conduction_band_bottom_eV": 0.08, "top_and_bottom_have_opposite_spins": false}, "ground_state": {"method": "r²SCAN+U+rVV10", "program": "our DFT code", "energy_above_hull_meV_per_atom": 58, "magnetic_order": "ferrimagnetic", "kind_of_order_is_decided_in_this_method": false}, "notes_on_the_results": {"notes": ["Part of Tl 6p lies far down, among the s bands, which pull its lower mark down to −15.3 eV, and can pull its centre too, which comes out at −5.60 eV, so neither is given as a value.", "The remaining notes are on the crystal's structure and ground state.", "The magnetic order is undecided, since the lowest states are too close to rank with confidence.", "The gap depends on the order: in r²SCAN+U+rVV10 and on the same k-points, another state, with opposed spins and no net moment, has a gap that is 0.08 eV narrower.", "In its magnetic order, a distortion shifts atoms by up to 0.01 Å, which is averaged out in the structure that is given."]}, "run_times": {"this_property": ["Our DFT code, r²SCAN+U+rVV10 single point with density of states (13 atoms, 4×4×4 k-mesh, 576-point k-mesh for the density of states, spin-polarised): 76 s on 16 vCPUs (AMD EPYC)."]}}